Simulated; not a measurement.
{"formula": "NbS", "space_group": "I4_1md", "property": "electric field gradients and quadrupole couplings", "method": {"name": "r²SCAN", "program": "dft", "known_error": "In our tests on 74 crystals, 83 quadrupole couplings of various elements lay typically 10% from the measured ones, and within 25% four times in five, though small ones can be far off."}, "notes": ["The gradients are for atoms at rest. Vzz is the tensor's principal value of largest size. A coupling is the size of eQVzz/h, for the isotope's tabulated quadrupole moment Q (Stone, IAEA, INDC(NDS)-0833, 2021)."], "caution": "Some of these results are doubtful; see the notes after them.", "structure": {"cell": {"a": 3.323, "c": 11.313}, "sites": [["Nb", "4a", 0, 0, 0], ["S", "4a", 0, 0, 0.4209]], "relaxed_in": "r²SCAN", "starting_structure": "a calculated one from the Alexandria database"}, "values": {"sites": {"Nb": {"Vzz_1e21_V_per_m2": 2.38, "asymmetry": 0.39, "Vzz_axis": "at right angles to c", "isotope": "93Nb", "quadrupole_coupling_size_MHz": 18.4, "highest_NQR_line_MHz": 3.03}, "S": {"Vzz_1e21_V_per_m2": 1.51, "asymmetry": 0.64, "isotope": "33S", "quadrupole_coupling_size_MHz": 2.54, "highest_NQR_line_MHz": 1.35}}}, "ground_state": {"method": "r²SCAN", "program": "dft", "energy_above_hull_meV_per_atom": 71, "magnetic_order": "none"}, "notes_on_the_results": {"notes": ["By Löwdin's projections, Nb's d orbitals hold 4.42 electrons, and dxy + dx²−y² − (dxz + dyz)/2 − dz² is +0.16, with z along the axis of Vzz. These counts move charge from anions to cations, so they compare only between sites with like neighbours, and to about 0.03 electron. A positive imbalance makes Vzz more positive, but uneven p orbitals, which aren't counted, often outweigh it.", "At S, a coarser mesh of k-points may change the gradient by up to a quarter, or by 0.04 × 10²¹ V/m² where it is small."]}, "run_times": {"this_property": ["r²SCAN single point with electric field gradients (4 atoms, 18,000 k-points): 15 s on 16 vCPUs (AMD EPYC).", "r²SCAN single point with electric field gradients (4 atoms, 6,561 k-points): 20 s on 4 vCPUs (AMD EPYC).", "r²SCAN single point (4 atoms, 3,200 k-points): 18 s on 4 vCPUs (AMD EPYC).", "Together these used 6.5 vCPU-minutes."]}}